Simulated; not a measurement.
{"formula": "Mn3Cr2V(PO4)6", "space_group": "P1", "property": "refractive index and optical absorption", "method": {"name": "r²SCAN+U by independent particles, moved to HSE06's gap, without excitons, local fields, phonons or spin–orbit coupling", "program": "dft", "known_error": "We have no test on magnets, and in our tests on 54 other crystals with direct gaps over 1.2 eV, it missed the refractive index measured below the gap by 3% on average."}, "notes": ["HSE06 can hold up moments and open a false gap in a compound that is really a metal, as many with one d electron or a mixed valence are.", "The onsets share the error of HSE06's gap. In our tests on 44 magnetic insulators of 3d metals, HSE06 missed the measured gap, mostly an edge of absorption, by 0.7 eV on average, and was usually too wide.", "Coordinates of k are in the reciprocal axes of the conventional cell.", "The remaining notes are on the crystal's structure and ground state.", "In our tests on oxides, the gap in r²SCAN with a U missed measured ones by 0.5 eV on average, and was about as often too wide as too narrow.", "r²SCAN+U can choose the wrong magnetic order, or give one to a crystal that really has none.", "With a U, an order of the d orbitals can distort a crystal far more than it really does."], "caution": "Some of these results are doubtful; see the notes after them.", "structure": {"cell": {"a": 8.24, "b": 8.243, "c": 8.383, "alpha": 62.2, "beta": 62.35, "gamma": 62.45}, "sites": [["Mn", "1a", 0, 0, 0], ["Mn", "1a", 0.2049, 0.206, 0.2073], ["Mn", "1a", 0.4904, 0.5073, 0.498], ["Cr", "1a", 0.3525, 0.3552, 0.3562], ["Cr", "1a", 0.847, 0.8585, 0.8536], ["V", "1a", 0.7042, 0.7056, 0.7131], ["P", "1a", 0.1025, 0.8052, 0.4166], ["P", "1a", 0.2982, 0.6095, 0.9088], ["P", "1a", 0.4051, 0.1102, 0.8018], ["P", "1a", 0.6066, 0.9024, 0.307], ["P", "1a", 0.8001, 0.4037, 0.104], ["P", "1a", 0.8927, 0.3111, 0.6028], ["O", "1a", 0.0355, 0.8496, 0.2586], ["O", "1a", 0.0941, 0.3105, 0.4586], ["O", "1a", 0.0957, 0.772, 0.924], ["O", "1a", 0.1703, 0.9516, 0.4024], ["O", "1a", 0.2434, 0.0411, 0.8451], ["O", "1a", 0.2605, 0.5987, 0.4285], ["O", "1a", 0.2965, 0.4637, 0.1079], ["O", "1a", 0.3281, 0.5397, 0.7591], ["O", "1a", 0.3845, 0.1752, 0.9503], ["O", "1a", 0.4213, 0.2627, 0.5977], ["O", "1a", 0.4567, 0.1033, 0.306], ["O", "1a", 0.4602, 0.6934, 0.8462], ["O", "1a", 0.533, 0.75, 0.3363], ["O", "1a", 0.5949, 0.415, 0.2486], ["O", "1a", 0.6091, 0.9477, 0.7787], ["O", "1a", 0.688, 0.8381, 0.4661], ["O", "1a", 0.7352, 0.3664, 0.5243], ["O", "1a", 0.7606, 0.9229, 0.1034], ["O", "1a", 0.7773, 0.6099, 0.9454], ["O", "1a", 0.8363, 0.4621, 0.6947], ["O", "1a", 0.8565, 0.2433, 0.0283], ["O", "1a", 0.9022, 0.1067, 0.7501], ["O", "1a", 0.9417, 0.7767, 0.6194], ["O", "1a", 0.9457, 0.3824, 0.1758]], "relaxed_in": "r²SCAN+U (U = 1.7 eV on Mn, 1 eV on Cr and 1 eV on V)", "starting_structure": "a calculated one from the Materials Project"}, "values": {"refractive_index_at_long_wavelengths": 2.04, "electronic_permittivity": 4.14, "refractive_index_at_589_nm": 2.0, "refractive_index_at_589_nm_by_polarisation": {"at 41° from c": 1.93, "at 22° from a": 2.0, "at 45° from b": 2.07}, "birefringence_at_long_wavelengths": 0.036, "birefringence_at_589_nm": 0.14, "abbe_number": null, "onset_of_direct_absorption_at_1_per_μm_eV": 1.44, "onset_above_band_gap_eV": 0.0, "onset_of_direct_absorption_at_10_per_μm_eV": 1.55, "direct_absorption_at_589_nm_per_μm": 1.7, "efficiency_of_an_ideal_solar_cell_0.5_μm_thick_by_direct_absorption_percent": 30.1}, "ground_state": {"method": "r²SCAN+U", "program": "dft", "energy_above_hull_meV_per_atom": 90, "magnetic_order": "ferrimagnetic", "kind_of_order_is_decided_in_this_method": false}, "notes_on_the_results": {"notes": ["Every transition is moved up by 0.94 eV, which makes the least direct gap 1.44 eV, as in HSE06. That is also its band gap.", "The transition across r²SCAN+U's least direct gap, at the zone-boundary point k = (0.5, 0, 0.5), is weak: its Kane energy 2|p|²/m is 0.03 eV, as a mean over polarisations. No transition at that point up to 3.0 eV higher has a mean Kane energy of 1 eV.", "The polarisations' onsets lie close together: their spread, from where one reaches 1 per μm to where all do, is 0.06 eV.", "Up to 8 eV, the mean ε₂, smoothed by 0.1 eV, has peaks of 2.8 at 1.6 eV, 2.2 at 2.6 eV, 1.6 at 3.9 eV and 2.5 at 6.2 eV.", "Light of 589 nm lies above the direct gap, so the index there is the real part of a complex one, which we haven't tested and which can change fast with the wavelength. The mean index rises by 0.2759 from 656 to 486 nm, for an Abbe number of 3.7, which doesn't count, since the crystal absorbs at or near those wavelengths.", "Sunlight (AM1.5G) offers 31.3 mA/cm² above the band gap of 1.44 eV, of which a film 500 nm thick on a mirror, with no reflection at its front, absorbs 28.7. With only the radiative loss of a perfect absorber with that gap, a film's efficiency would be 30.1%. That is as uncertain as the absorption near the edge.", "The shift exceeds the gap that it corrects, so the strength of the absorption near the edge is uncertain. Where that absorption is strong, the index is uncertain too, even at long wavelengths. In a magnet one shift for all transitions is crude, and those within an ion's own shell, which colour many such crystals, are missing.", "The remaining notes are on the crystal's structure and ground state.", "The crystal's relaxation began in space group R3 with 36 atoms in the primitive cell, and didn't keep that symmetry.", "The magnetic order is undecided, since the lowest states are too close to rank with confidence.", "The gap depends on the order: in r²SCAN+U and on the same k-points, another state, with opposed spins and no net moment, has a gap that is 0.14 eV wider."]}, "run_times": {"this_property": ["HSE06 single point with band energies (36 atoms, 3×3×3 k-mesh, bands at 7 k-points, spin-polarised): 2.3 min on 32 vCPUs (AMD EPYC).", "r²SCAN+U single point with independent-particle optics (36 atoms, 120 k-points, 60-point k-mesh for the optics, 259 bands, k·p interpolation between the k-points, spin-polarised): 4.6 min on 16 vCPUs (AMD EPYC).", "r²SCAN+U single point with independent-particle optics (36 atoms, 120 k-points, 1 k-point for the optics, 75 empty bands, spin-polarised): 5.9 min on 16 vCPUs (AMD EPYC).", "Together these used 4.0 vCPU-hours."]}}